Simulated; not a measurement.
{"formula": "MgB2C2", "space_group": "Pnnm", "property": "refractive index and optical absorption", "method": {"name": "r²SCAN by independent particles, moved to HSE06's gap, without excitons, local fields, phonons or spin–orbit coupling", "program": "dft", "known_error": "In our tests on 54 crystals with direct gaps over 1.2 eV, it missed the refractive index measured below the gap by 3% on average, while Abbe numbers were about a quarter too high, and absorption near the edge was often only half the measured."}, "notes": ["The onsets share the error of HSE06's gap. In our tests on 150 semiconductors to which it gave 1 to 4 eV, HSE06 missed the measured gap by 0.3 eV on average, and was up to about 1 eV too narrow in ionic ones.", "The remaining notes are on the crystal's structure and ground state.", "The gap in r²SCAN is typically 20 to 30% too narrow, by our tests."], "caution": "Some of these results are doubtful; see the notes after them.", "structure": {"cell": {"a": 4.617, "b": 7.204, "c": 2.766}, "sites": [["Mg", "2a", 0, 0, 0], ["B", "4g", 0.3817, 0.23, 0], ["C", "4g", 0.287, 0.7205, 0]], "relaxed_in": "r²SCAN", "starting_structure": "a calculated one from the Materials Project"}, "values": {"refractive_index_at_long_wavelengths": 2.68, "electronic_permittivity": 7.17, "refractive_index_at_589_nm": 2.96, "refractive_index_at_589_nm_by_polarisation": {"along a": 3.27, "along b": 2.55, "along c": 3.02}, "birefringence_at_long_wavelengths": 0.504, "birefringence_at_589_nm": 0.719, "abbe_number": null, "onset_of_direct_absorption_at_1_per_μm_eV": 2.64, "onset_above_band_gap_eV": 0.39, "onset_of_direct_absorption_at_10_per_μm_eV": 3.03, "direct_absorption_at_589_nm_per_μm": 0, "efficiency_of_an_ideal_solar_cell_0.5_μm_thick_by_direct_absorption_percent": 8.1}, "ground_state": {"method": "r²SCAN", "program": "dft", "energy_above_hull_meV_per_atom": 0, "magnetic_order": "none"}, "notes_on_the_results": {"notes": ["Every transition is moved up by 0.54 eV, which makes the least direct gap 2.61 eV, as in HSE06. The band gap in HSE06 is 2.25 eV, and without phonons nothing is absorbed between the two.", "The transition across r²SCAN's least direct gap, at Γ, is weak: its Kane energy 2|p|²/m is 0.48 eV, as a mean over polarisations (1.5 along a, 0.00 along b and 0.00 along c). The first transition at that point whose mean Kane energy is 1 eV or more lies 2.99 eV higher.", "Some polarisation reaches 1 per μm at 2.61 eV, and at 2.99 eV all of them do, a spread of 0.37 eV. By axis, it is first reached at 2.61 eV along a, 2.99 eV along b and 2.98 eV along c.", "Up to 10 eV, the mean ε₂, smoothed, has peaks of 12 at 3.5 eV and 4.3 at 7.9 eV.", "The mean index rises by 0.3359 from 656 to 486 nm, for an Abbe number of 5.8, which doesn't count, since the crystal absorbs at or near those wavelengths.", "Sunlight (AM1.5G) offers 9.8 mA/cm² above the band gap of 2.25 eV, of which a film 500 nm thick on a mirror, with no reflection at its front, absorbs 4.5. With only the radiative loss of a perfect absorber with that gap, a film's efficiency would be 8.1%. That counts only direct absorption. With so indirect a gap a real film also absorbs with a phonon's help, as silicon does, and could be far more efficient."]}, "run_times": {"this_property": ["HSE06 single point with band energies (10 atoms, 96 k-points, bands at 3 k-points): 18 s on 16 vCPUs (Intel Xeon).", "r²SCAN single point with independent-particle optics, 2 runs (10 atoms, 180 k-points): 7 s (1 k-point for the optics, 14 empty bands) and 1.9 min (24 empty bands) on 4 vCPUs (Intel Xeon).", "Together these used 13 vCPU-minutes."]}}